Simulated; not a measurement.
{"formula": "NaBaIrH6", "space_group": "F-43m", "property": "Seebeck coefficient against doping and temperature", "of": {"carriers": "electrons"}, "method": {"name": "Boltzmann equation at a constant relaxation time, on r²SCAN's bands with spin–orbit coupling", "program": "The DFT code and BoltzTraP2 26.3.1", "known_error": "In our only tests with gaps over 1 eV in r²SCAN, on three oxides and TiCoSb, whose gaps reach 2.2 eV, it fell short of all 14 measured coefficients, typically by a third."}, "notes": ["BoltzTraP2 interpolated the bands from 62 k-points that symmetry leaves distinct, and misses further points near the edges by about 1 meV.", "Each mass is that of one parabolic band with as many electrons and the same conductivity or Seebeck coefficient.", "While one sign of carrier conducts, the coefficient depends on how the relaxation time changes with energy, and not on its length. The second set of values has scattering in proportion to the density of states, which in doped crystals missed measurements by more, nearly always falling short, and sometimes had the wrong sign.", "The highest power factor is sought among the dopings of 10¹⁷ to 10²¹ per cm³ that give the coefficient the carriers' own sign, and leave the Fermi level within 0.5 eV of the gap.", "Doping only moves the Fermi level in the static crystal's bands, which is crude at 10²¹ per cm³. Phonon drag and polarons are left out, and whether the crystal can be so doped or so heated isn't calculated.", "The remaining notes are on the crystal's structure and ground state.", "The gap in r²SCAN is typically 20 to 30% too narrow, by our tests.", "With spin–orbit coupling a gap in r²SCAN is usually too narrow, so it needn't be nearer the real one than the gap without."], "values": {"net_doping_per_cm3": [1e+18, 1e+19, 1e+20, 1e+21], "seebeck_coefficient_microvolt_per_K": {"300 K": [-538, -341, -157, -43], "600 K": [-628, -430, -238, -83], "900 K": [-681, -483, -288, -116]}, "seebeck_coefficient_with_scattering_by_density_of_states_microvolt_per_K": {"300 K": [-490, -294, -118, -20], "600 K": [-577, -380, -190, -44], "900 K": [-627, -429, -235, -70]}, "conductivity_over_relaxation_time_1e18_per_ohm_m_s": {"300 K": [0.04, 0.4, 4.0, 36], "600 K": [0.039, 0.39, 3.9, 35], "900 K": [0.037, 0.37, 3.7, 33]}, "fermi_level_above_the_conduction_band_bottom_eV": {"300 K": [-0.1, -0.04, 0.04, 0.24], "600 K": [-0.25, -0.13, 0.0, 0.23], "900 K": [-0.42, -0.25, -0.06, 0.21]}, "conductivity_mass_in_electron_masses": {"300 K": [0.7, 0.7, 0.7, 0.78], "600 K": [0.72, 0.72, 0.73, 0.8], "900 K": [0.76, 0.76, 0.77, 0.84]}, "seebeck_mass_in_electron_masses": {"300 K": [1.4, 1.4, 1.4, 1.4], "600 K": [1.4, 1.4, 1.4, 1.4], "900 K": [1.4, 1.4, 1.4, 1.4]}, "highest_power_factor_over_relaxation_time_1e10_W_per_m_K2_s": {"300 K": 10, "600 K": 27, "900 K": 47}, "doping_at_that_power_factor_per_cm3": {"300 K": 1e+20, "600 K": 4e+20, "900 K": 6e+20}, "seebeck_coefficient_at_that_power_factor_microvolt_per_K": {"300 K": -134, "600 K": -138, "900 K": -146}, "gap_of_these_bands_eV": 3.24}, "structure": {"cell": {"a": 7.789}, "sites": [["Na", "4a", 0, 0, 0], ["Ba", "4b", 0.5, 0.5, 0.5], ["Ir", "4c", 0.25, 0.25, 0.25], ["H", "24g", 0.0351, 0.25, 0.25]], "relaxed_in": "r²SCAN", "starting_structure": "a calculated one from the Materials Project"}, "ground_state": {"method": "r²SCAN", "program": "dft", "energy_above_hull_meV_per_atom": 0, "magnetic_order": "none"}, "notes_on_the_results": {"notes": ["The bands have a gap of 3.24 eV, against a gap of 3.57 eV without spin–orbit coupling.", "Within 0.3 eV of their bottom, the conduction bands have minima at X (3 valleys). Valleys with a barrier of under 15 meV between them count as one."]}, "run_times": {"this_property": ["r²SCAN+SOC single point with band energies, 2 runs (9 atoms, 4×4×4 k-mesh): 9 s (bands at 19 k-points) and 12 s (bands at 20 k-points) on 4 vCPUs (AMD EPYC).", "r²SCAN+SOC single point with band energies (9 atoms, 4×4×4 k-mesh, bands at 63 k-points): 18 s on 16 vCPUs (Intel Xeon).", "BoltzTraP2, band interpolation and Boltzmann transport (9 atoms, 10 bands, 62 irreducible k-points): 8 s on 4 vCPUs (AMD EPYC).", "BoltzTraP2, band interpolation and search for valleys (9 atoms, 10 bands, 62 irreducible k-points): 3 s on 4 vCPUs (AMD EPYC).", "Together these used 6.9 vCPU-minutes."]}}